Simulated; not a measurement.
{"formula": "Nd2Ni2Cd", "space_group": "P4/mbm", "property": "electric field gradients and quadrupole couplings", "method": {"name": "r²SCAN", "program": "our DFT code", "known_error": "In our tests on 74 crystals, 83 quadrupole couplings of various elements lay typically 10% from the measured ones, and within 25% four times in five, though small ones can be far off."}, "notes": ["The gradients are for atoms at rest. Vzz is the tensor's principal value of largest size. A coupling is the size of eQVzz/h, for the isotope's tabulated quadrupole moment Q (Stone, IAEA, INDC(NDS)-0833, 2021).", "The gradient at Ni is less sure than the known error says. In our repeats of gradients over 0.3 × 10²¹ V/m² that passed our other checks, our DFT code's and VASP's sizes differed by over a quarter at 17 of 48 sites of Ni and 12 of 44 of Ir, against 4% of all others.", "In our tests on five metals of lanthanides with 4f in the core, each relaxed in both codes, our DFT code's and VASP's gradients at atoms other than the lanthanide and Pt differed by up to a quarter, and small ones and their asymmetries by more.", "Any hyperfine field from the 4f moments of Nd is left out.", "The remaining notes are on the crystal's structure and ground state.", "A real form can lie above another if it is made at high pressure or temperature. DFT can also misrank two forms, as r²SCAN puts rutile above anatase, and hcp Co above bcc.", "Nd is calculated as trivalent, with its 4f electrons held in the core, so their moment and levels are left out. Its PAW file is pslibrary's, regenerated with an added f projector that was set by agreement with VASP."], "caution": "Some of these results are doubtful; see the notes after them.", "structure": {"cell": {"a": 7.492, "c": 3.805}, "sites": [["Nd", "4g", 0.1785, 0.6785, 0], ["Ni", "4h", 0.3856, 0.8856, 0.5], ["Cd", "2b", 0, 0, 0.5]], "relaxed_in": "r²SCAN", "starting_structure": "a measured one from the Crystallography Open Database"}, "values": {"sites": {"Nd": {"Vzz_1e21_V_per_m2": null}, "Ni": {"Vzz_1e21_V_per_m2": 4.57, "asymmetry": 0.05, "Vzz_axis": "along c", "isotope": "61Ni", "quadrupole_coupling_size_MHz": 17.9, "highest_NQR_line_MHz": 8.95}, "Cd": {"Vzz_1e21_V_per_m2": 5.48, "asymmetry": 0.0}}}, "ground_state": {"method": "r²SCAN", "program": "our DFT code", "energy_above_hull_meV_per_atom": 21, "magnetic_order_without_4f_moments": "none"}, "notes_on_the_results": {"notes": ["In 10²¹ V/m², Vzz comes out as +3.82 (asymmetry 0.48) at Nd. That isn't given as a value, since the 4f electrons are frozen as a round shell, which leaves out their own gradient.", "By Löwdin's projections, Ni's d orbitals hold 8.95 electrons, and dxy + dx²−y² − (dxz + dyz)/2 − dz² is +0.02, with z along the axis of Vzz. These counts move charge from anions to cations, so they compare only between sites with like neighbours, and to about 0.03 electron. A positive imbalance makes Vzz more positive, but uneven p orbitals, which aren't counted, often outweigh it.", "At Cd, a coarser mesh of k-points may change the gradient by up to a quarter, or by 0.04 × 10²¹ V/m² where it is small.", "The remaining notes are on the crystal's structure and ground state.", "The crystal lies 21 meV per atom above another structure of this formula, one built by analogy with a form of La₂Ni₂Cd, in space group Cmmm."]}, "run_times": {"this_property": ["Our DFT code, r²SCAN single point with electric field gradients, 2 runs (10 atoms): 14 s (882 k-points) and 21 s (1,792 k-points) on 16 vCPUs (AMD EPYC).", "Our DFT code, r²SCAN single point (10 atoms, 400 k-points): 38 s on 4 vCPUs (AMD EPYC).", "Together these used 12 vCPU-minutes."]}}